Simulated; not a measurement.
{"subject": "A step of wet etching: the In–O bond of In(OH)₂(H₂O)–OGa(OH)₂(H₂O), attacked in water by HF₂⁻, with 3 further water molecules", "context": "The cluster is a free molecule that stands for one site of an oxide of In, Ga, Zn or Sn, such as IGZO or ITO, with no lattice to hold it. A metal starts with at most four neighbours here, fewer than it has in many solids, and so may react far more easily than its film. Its levels include its uptake of water, which is taken to be fast, so they aren't like for like with a nonmetal's. It can take up only the case's own few waters, which it shares with any second metal, so it may still have too few. The etchant is met in buffered and dilute HF. Clusters and etchants are crossed systematically, so this needn't be a workable etch, and one step's rate isn't a film's etch rate.", "cluster_smiles": "[OH][Ga]([OH])(<-[OH2])[O:2][In:1]([OH])([OH])<-[OH2]", "etchant_smiles": "[F-:3].F", "numbered_atoms": "1 is the centre, 2 leaves it, and 3 or an atom like it attacks. Protons on N, O, S and halogens are free to move, so the names are of the starting forms.", "total_charge": -1, "method": {"search": "A learned potential (OrbMol-v2), with a correction for the solvent that we fitted to DFT, searched at random for the complexes, intermediates and saddles, with protons passing directly or by way of the other molecules. It kept only paths on which the named etchant breaks the named bond, though a water may bind the centre too, and which leave the cluster's other bonds whole. So an attack by another of the molecules, on another bond or on a capping group may be faster. It also left out structures with a further bridge to a metal, which can be much lower. Most of that search ran on a quicker network that we taught to copy the potential, which then refined the lowest. A second search tried more of the waters on each metal, and other ways of sharing them and their protons, at the minima and saddles of the likelier paths, and a third did so again at those that then seemed to decide the barrier. DFT converged those that seemed clearly lower, and ωB97M-V chose among them. B3LYP-D4 binds each of a metal's ligands about 10 kJ/mol more weakly than ωB97M-V. That, and its liking for H₃O⁺, were then allowed for in choosing those forms, the paths and the side wells. All structures are closed shells, so no path by way of radicals, or of the solid's own electrons and holes, was searched.", "structures_and_vibrations": "B3LYP-D4 in PySCF, in a C-PCM continuum of water with SMD's radii (but at least 2 Å for metals), then converged the lowest candidates, followed each saddle downhill to both its ends by relaxations in short steps, and gave the vibrations, by differences of its forces. Its basis is def2-SVP on H to F, and def2-TZVP on heavier atoms without the main groups' f functions, with diffuse functions on N, chalcogens and halogens. Every structure, vibration and energy here is from DFT or beyond. ", "energies": "Final energies are single points by PySCF, in the def2-TZVPD basis with density fitting, in SMD's continuum of water at 25 °C, with SMD18's radii for Br and I and at least 2 Å for each metal. Elements past Kr have def2's scalar-relativistic core potentials, and there is no other relativity, no spin–orbit coupling and no counterpoise correction. The second continuum is C-PCM, with 1.2 times the van der Waals radii (1.32 Å for H, and at least 2.4 Å for metals) and no surface tensions. The values in a vacuum are on the same structures. There most ions with two or more negative charges don't bind their last electrons, which only the basis holds in. CCSD(T) is a composite estimate of its basis limit in a vacuum, with ωB97M-V's solvation energy added: Hartree–Fock in quadruple zeta, MP2's correlation extrapolated from triple and quadruple zeta (both by PySCF), and Psi4's DLPNO-CCSD(T) less its local MP2 in triple zeta, with its normal cut-offs, but for a tight one on pairs and looser ones on triples. The bases are jun-cc-pV(n+d)Z for H, B to F and Al to Cl, cc-pwCVnZ for the d block, and aug-cc-pwCVnZ less its highest diffuse shell for the heavier p block, with core potentials from Cu on. The d block's outer cores and the heavier p block's d shells are correlated, and other cores are frozen. On 14 small reactions of ours, the local approximation was 0.014 eV (0.6% of their mean size) from canonical CCSD(T) on average, and at most 0.04 eV (3%), and bound every complex a little too weakly. ωB97M-V was repeated in def2-QZVPPD, as a check of the basis. Psi4 repeated ωB97M-V as a second code, with PCMSolver's IEF-PCM on the same spheres, in the median of five tilings. It began from PySCF's orbitals in a small basis, and took from PySCF SMD's surface tensions and any core potentials' integrals.", "charges_and_bond_orders": "Charges, Wiberg's bond orders (both in intrinsic atomic orbitals) and frontier levels are ωB97M-V's in SMD. Atoms are numbered by their lines in that point's own structure, and angles are in degrees.", "free_energies": "A free energy adds to each method's energy the zero-point and thermal terms of a rigid rotor and harmonic oscillator, with Grimme's free-rotor entropy for soft modes, at 1 mol/L. Each state is the lowest arrangement that was found for it, with no symmetry number or entropy of conformers, so values are for one bond. Changes of conformer and of hydrogen bonds, the moves of protons away from an intermediate's centre or within the reactants' and products' complexes, and a metal's uptake of water are all taken to be fast.", "barriers_and_rates": "The barrier is the largest rise in free energy along the path, from the separate reactants, their complex, or any intermediate that is reached before that rise's top. B3LYP-D4, with estimated thermal terms, judges which minima off the path are so reached. But where such a minimum seemed deep enough to raise the barrier, and its way in lay within about 30 kJ/mol of that top, ωB97M-V at 25 °C settles it for all methods. Every method's barrier is along the path that is lowest by ωB97M-V, which needn't be its own lowest. Rates are Eyring's, with no tunnelling or recrossing. The continuum is that of pure water at 25 °C at every temperature, which is a rough stand-in for a hot or concentrated bath, and its own entropy is counted in the energy. Bringing molecules together costs a gas's entropy here, so a barrier from the separate reactants probably grows too fast with temperature, by roughly 15 kJ/mol in 100 K, and these rates give no reliable activation energy."}, "known_errors": "These calculations missed their check against measurements, in every method. On 31 measured rates of molecules in water, ωB97M-V's barriers are 13 kJ/mol (17%) off on average, which is over a hundredfold in rate. It orders 49 of 53 clearly different pairs of molecules' rates rightly, but its differences are about as far off as the measured ones are large. Against 19 etch rates of Si, Ge and their compounds, each taken as one site's barrier, it's 27 kJ/mol (30%) off, and orders only 16 of 21 clear pairs rightly, so it doesn't predict selectivities. Its 22 activation energies are 30 kJ/mol (51%) too low on average. No molecule tested an oxidation, fluoride's attack on Si, or any bond of Si or Ge but Si–O, and nothing tested HfO₂, ZrO₂, a low-k film or any III–V compound but AlN. For metals, ωB97M-V's barriers are 15 kJ/mol (29%) too low on average for eight exchanges on dissolved Al and Ga. Against nine etch rates of metals' oxides they are 44 (54%) too low, and order only 8 of 14 clear pairs rightly. In our own tests, three new searches in place of the one, with an earlier and less thorough way of following them up, moved 102 barriers by 4 kJ/mol (6%) on average, 13 of them by over 10, and by at most 26. Converging and vibrating the structures again in a triple-zeta basis on every atom moved 21 smaller cases' barriers by 1.2 kJ/mol (1.4%) on average, and by at most 4. The forces leave out the grid's response. Adding it, on a finer grid, moved 34 structures' free energies by 0.3 kJ/mol on average (0.4% of a typical barrier), and by at most 3.", "separate_reactants": {"about": "The zero of every level is the cluster alone at 1 mol/L, and the etchant together with its waters at 1 mol/L, each in the continuum. The cluster's form has OH(Ga) and OH(Ga)(In) in place of the named form's O(Ga)(In) and OH₂(Ga), since none was found that is clearly lower by ωB97M-V. Its metal has taken up no more water there, so the other levels include any that it then binds. The etchant's waters are arranged as in a further search, for forms with fewer hydrogen bonds, whose softer vibrations lower the free energy. ", "cluster": {"centre": "In6", "centre's_charge": 1.69, "centre's_neighbours": [{"atoms": "In6–O5", "group": "OH(Ga), which leaves", "length_ang": 2.148, "bond_order": 0.37, "charge": -0.87, "hydrogen_bonds_accepted": 0}, {"atoms": "In6–O7", "group": "OH", "length_ang": 2.02, "bond_order": 0.67, "charge": -0.96, "hydrogen_bonds_accepted": 0, "angle_from_the_leaving_atom": 115}, {"atoms": "In6–O8", "group": "OH", "length_ang": 2.031, "bond_order": 0.64, "charge": -1.0, "hydrogen_bonds_accepted": 0, "angle_from_the_leaving_atom": 100}, {"atoms": "In6–O9", "group": "OH₂", "length_ang": 2.21, "bond_order": 0.32, "charge": -0.75, "hydrogen_bonds_accepted": 0, "angle_from_the_leaving_atom": 90}], "highest_filled_eV": -10.788, "lowest_empty_eV": -0.016}, "etchant_with_its_waters": {"molecules": "HF₂⁻ + 3 H₂O", "highest_filled_eV": -11.33, "imaginary_modes_counted_as_real_per_cm": ["52i"]}}, "mechanism": "binding first: the metal takes a new group, beside its waters or in place of one, and the bond breaks afterwards", "lowest_path_found": [{"point": "the reactants' complex", "molecules": "GaInH₁₃O₉⁺ + 2 F⁻ + H₂O", "free_energy_at_25_C_kJ_per_mol": {"ωB97M-V": -45.9, "PBE0-D3(BJ)": -41.7, "r²SCAN-D4": -61.4, "LC-ωPBE-D3(BJ)": -40.7, "ωB97M-V in C-PCM": -72.9}, "energy_without_thermal_terms_by_ωB97M-V_kJ_per_mol": -136.1, "centre": "In6", "centre's_charge": 1.59, "centre's_neighbours": [{"atoms": "In6–O5", "group": "OH(Ga), which leaves", "length_ang": 2.2, "bond_order": 0.33, "charge": -0.86, "hydrogen_bonds_accepted": 0}, {"atoms": "In6–O7", "group": "OH₂", "length_ang": 2.235, "bond_order": 0.31, "charge": -0.77, "hydrogen_bonds_accepted": 0, "angle_from_the_leaving_atom": 85}, {"atoms": "In6–O8", "group": "OH", "length_ang": 2.077, "bond_order": 0.56, "charge": -1.01, "hydrogen_bonds_accepted": 0, "angle_from_the_leaving_atom": 97}, {"atoms": "In6–O9", "group": "OH₂", "length_ang": 2.258, "bond_order": 0.31, "charge": -0.78, "hydrogen_bonds_accepted": 0, "angle_from_the_leaving_atom": 168}, {"atoms": "In6–O12", "group": "OH₂", "length_ang": 2.224, "bond_order": 0.32, "charge": -0.76, "hydrogen_bonds_accepted": 0, "angle_from_the_leaving_atom": 89}, {"atoms": "In6–O14", "group": "OH₂", "length_ang": 2.262, "bond_order": 0.3, "charge": -0.77, "hydrogen_bonds_accepted": 0, "angle_from_the_leaving_atom": 94}]}, {"point": "saddle 1", "what": "Between the two ends of its descents, In6–F11 forms and In6–O12 breaks.", "unstable_mode_per_cm": "112i", "that_mode_mostly_changes": ["In6–F11"], "free_energy_at_25_C_kJ_per_mol": {"ωB97M-V": -18.5, "PBE0-D3(BJ)": -6.8, "r²SCAN-D4": -34.5, "LC-ωPBE-D3(BJ)": -7.0, "ωB97M-V in C-PCM": -48.6}, "energy_without_thermal_terms_by_ωB97M-V_kJ_per_mol": -111.8, "centre": "In6", "centre's_charge": 1.57, "centre's_neighbours": [{"atoms": "In6–O5", "group": "OH(Ga), which leaves", "length_ang": 2.233, "bond_order": 0.31, "charge": -0.88, "hydrogen_bonds_accepted": 0}, {"atoms": "In6–O7", "group": "OH₂", "length_ang": 2.277, "bond_order": 0.29, "charge": -0.77, "hydrogen_bonds_accepted": 0, "angle_from_the_leaving_atom": 82}, {"atoms": "In6–O8", "group": "OH", "length_ang": 2.07, "bond_order": 0.58, "charge": -1.0, "hydrogen_bonds_accepted": 0, "angle_from_the_leaving_atom": 96}, {"atoms": "In6–O9", "group": "OH₂", "length_ang": 2.301, "bond_order": 0.27, "charge": -0.75, "hydrogen_bonds_accepted": 0, "angle_from_the_leaving_atom": 160}, {"atoms": "In6–F11", "group": "F", "length_ang": 2.578, "bond_order": 0.15, "charge": -0.75, "hydrogen_bonds_accepted": 2, "angle_from_the_leaving_atom": 64}, {"atoms": "In6–O12", "group": "OH₂", "length_ang": 2.372, "bond_order": 0.22, "charge": -0.77, "hydrogen_bonds_accepted": 0, "angle_from_the_leaving_atom": 123}, {"atoms": "In6–O14", "group": "OH₂", "length_ang": 2.195, "bond_order": 0.34, "charge": -0.76, "hydrogen_bonds_accepted": 0, "angle_from_the_leaving_atom": 89}]}, {"point": "intermediate 1", "what": "an intermediate with the bond whole, and a new group other than water on the metal", "molecules": "GaInH₁₁O₈F + F⁻ + 2 H₂O", "free_energy_at_25_C_kJ_per_mol": {"ωB97M-V": -62.0, "PBE0-D3(BJ)": -54.3, "r²SCAN-D4": -76.4, "LC-ωPBE-D3(BJ)": -53.9, "ωB97M-V in C-PCM": -95.0}, "energy_without_thermal_terms_by_ωB97M-V_kJ_per_mol": -156.3, "centre": "In6", "centre's_charge": 1.59, "centre's_neighbours": [{"atoms": "In6–O5", "group": "OH(Ga), which leaves", "length_ang": 2.204, "bond_order": 0.33, "charge": -0.88, "hydrogen_bonds_accepted": 0}, {"atoms": "In6–O7", "group": "OH₂", "length_ang": 2.258, "bond_order": 0.29, "charge": -0.77, "hydrogen_bonds_accepted": 0, "angle_from_the_leaving_atom": 87}, {"atoms": "In6–O8", "group": "OH₂", "length_ang": 2.238, "bond_order": 0.31, "charge": -0.76, "hydrogen_bonds_accepted": 0, "angle_from_the_leaving_atom": 87}, {"atoms": "In6–O9", "group": "OH₂", "length_ang": 2.277, "bond_order": 0.28, "charge": -0.75, "hydrogen_bonds_accepted": 0, "angle_from_the_leaving_atom": 166}, {"atoms": "In6–F10", "group": "F", "length_ang": 2.077, "bond_order": 0.43, "charge": -0.73, "hydrogen_bonds_accepted": 0, "angle_from_the_leaving_atom": 97}, {"atoms": "In6–O12", "group": "OH", "length_ang": 2.11, "bond_order": 0.49, "charge": -0.96, "hydrogen_bonds_accepted": 1, "angle_from_the_leaving_atom": 95}]}, {"point": "saddle 2", "what": "Between the two ends of its descents, In6–F10 forms.", "unstable_mode_per_cm": "96i", "that_mode_mostly_changes": ["In6–F10"], "free_energy_at_25_C_kJ_per_mol": {"ωB97M-V": -34.3, "PBE0-D3(BJ)": -15.6, "r²SCAN-D4": -47.2, "LC-ωPBE-D3(BJ)": -17.0, "ωB97M-V in C-PCM": -61.7}, "energy_without_thermal_terms_by_ωB97M-V_kJ_per_mol": -129.0, "centre": "In6", "centre's_charge": 1.57, "centre's_neighbours": [{"atoms": "In6–O5", "group": "OH(Ga), which leaves", "length_ang": 2.161, "bond_order": 0.38, "charge": -0.86, "hydrogen_bonds_accepted": 0}, {"atoms": "In6–O7", "group": "OH₂", "length_ang": 2.349, "bond_order": 0.25, "charge": -0.75, "hydrogen_bonds_accepted": 0, "angle_from_the_leaving_atom": 90}, {"atoms": "In6–O8", "group": "OH", "length_ang": 2.068, "bond_order": 0.58, "charge": -1.0, "hydrogen_bonds_accepted": 0, "angle_from_the_leaving_atom": 171}, {"atoms": "In6–O9", "group": "OH₂", "length_ang": 2.388, "bond_order": 0.22, "charge": -0.74, "hydrogen_bonds_accepted": 0, "angle_from_the_leaving_atom": 88}, {"atoms": "In6–F10", "group": "F", "length_ang": 2.505, "bond_order": 0.17, "charge": -0.7, "hydrogen_bonds_accepted": 2, "angle_from_the_leaving_atom": 83}, {"atoms": "In6–F11", "group": "F", "length_ang": 2.129, "bond_order": 0.36, "charge": -0.7, "hydrogen_bonds_accepted": 1, "angle_from_the_leaving_atom": 89}, {"atoms": "In6–O12", "group": "OH₂", "length_ang": 2.347, "bond_order": 0.23, "charge": -0.75, "hydrogen_bonds_accepted": 0, "angle_from_the_leaving_atom": 86}]}, {"point": "intermediate 2", "what": "an intermediate with the bond whole, and a new group other than water on the metal", "molecules": "GaInH₉O₇F₂⁻ + 3 H₂O", "free_energy_at_25_C_kJ_per_mol": {"ωB97M-V": -70.7, "PBE0-D3(BJ)": -58.6, "r²SCAN-D4": -81.2, "LC-ωPBE-D3(BJ)": -61.1, "ωB97M-V in C-PCM": -103.3}, "energy_without_thermal_terms_by_ωB97M-V_kJ_per_mol": -163.7, "centre": "In6", "centre's_charge": 1.6, "centre's_neighbours": [{"atoms": "In6–O5", "group": "OH(Ga), which leaves", "length_ang": 2.204, "bond_order": 0.33, "charge": -0.88, "hydrogen_bonds_accepted": 0}, {"atoms": "In6–O7", "group": "OH₂", "length_ang": 2.289, "bond_order": 0.27, "charge": -0.74, "hydrogen_bonds_accepted": 0, "angle_from_the_leaving_atom": 89}, {"atoms": "In6–O8", "group": "OH₂", "length_ang": 2.272, "bond_order": 0.28, "charge": -0.76, "hydrogen_bonds_accepted": 0, "angle_from_the_leaving_atom": 86}, {"atoms": "In6–O9", "group": "OH", "length_ang": 2.13, "bond_order": 0.45, "charge": -0.91, "hydrogen_bonds_accepted": 2, "angle_from_the_leaving_atom": 90}, {"atoms": "In6–F10", "group": "F", "length_ang": 2.104, "bond_order": 0.39, "charge": -0.7, "hydrogen_bonds_accepted": 1, "angle_from_the_leaving_atom": 88}, {"atoms": "In6–F11", "group": "F", "length_ang": 2.079, "bond_order": 0.43, "charge": -0.73, "hydrogen_bonds_accepted": 0, "angle_from_the_leaving_atom": 174}]}, {"point": "saddle 3", "what": "Between the two ends of its descents, In6–O5 breaks.", "unstable_mode_per_cm": "64i", "that_mode_mostly_changes": ["O5–In6"], "free_energy_at_25_C_kJ_per_mol": {"ωB97M-V": -26.7, "PBE0-D3(BJ)": -22.0, "r²SCAN-D4": -41.1, "LC-ωPBE-D3(BJ)": -19.2, "ωB97M-V in C-PCM": -52.2}, "energy_without_thermal_terms_by_ωB97M-V_kJ_per_mol": -123.8, "centre": "In6", "centre's_charge": 1.63, "centre's_neighbours": [{"atoms": "In6–O5", "group": "OH(Ga), which leaves", "length_ang": 3.331, "bond_order": 0.04, "charge": -0.88, "hydrogen_bonds_accepted": 1}, {"atoms": "In6–O8", "group": "OH", "length_ang": 2.069, "bond_order": 0.55, "charge": -0.94, "hydrogen_bonds_accepted": 1, "angle_from_the_leaving_atom": 79}, {"atoms": "In6–O9", "group": "OH₂", "length_ang": 2.214, "bond_order": 0.33, "charge": -0.76, "hydrogen_bonds_accepted": 0, "angle_from_the_leaving_atom": 84}, {"atoms": "In6–F10", "group": "F", "length_ang": 2.106, "bond_order": 0.39, "charge": -0.7, "hydrogen_bonds_accepted": 1, "angle_from_the_leaving_atom": 87}, {"atoms": "In6–F11", "group": "F", "length_ang": 2.05, "bond_order": 0.46, "charge": -0.72, "hydrogen_bonds_accepted": 0, "angle_from_the_leaving_atom": 166}, {"atoms": "In6–O12", "group": "OH₂", "length_ang": 2.197, "bond_order": 0.34, "charge": -0.74, "hydrogen_bonds_accepted": 0, "angle_from_the_leaving_atom": 68}]}, {"point": "the products' complex", "molecules": "InH₇O₄F₂ + GaH₄O₄⁻ + 2 H₂O", "free_energy_at_25_C_kJ_per_mol": {"ωB97M-V": -50.2, "PBE0-D3(BJ)": -41.5, "r²SCAN-D4": -62.8, "LC-ωPBE-D3(BJ)": -41.0, "ωB97M-V in C-PCM": -84.2}, "energy_without_thermal_terms_by_ωB97M-V_kJ_per_mol": -145.5, "centre": "In6", "centre's_charge": 1.6, "centre's_neighbours": [{"atoms": "In6–O5", "group": "OH(Ga), which leaves", "length_ang": 4.146, "bond_order": 0, "charge": -0.89, "hydrogen_bonds_accepted": 1}, {"atoms": "In6–O8", "group": "OH₂", "length_ang": 2.288, "bond_order": 0.27, "charge": -0.76, "hydrogen_bonds_accepted": 0}, {"atoms": "In6–O9", "group": "OH₂", "length_ang": 2.251, "bond_order": 0.3, "charge": -0.76, "hydrogen_bonds_accepted": 0}, {"atoms": "In6–F10", "group": "F", "length_ang": 2.083, "bond_order": 0.42, "charge": -0.74, "hydrogen_bonds_accepted": 0}, {"atoms": "In6–F11", "group": "F", "length_ang": 2.085, "bond_order": 0.42, "charge": -0.74, "hydrogen_bonds_accepted": 0}, {"atoms": "In6–O12", "group": "OH₂", "length_ang": 2.275, "bond_order": 0.28, "charge": -0.76, "hydrogen_bonds_accepted": 0}, {"atoms": "In6–O14", "group": "OH", "length_ang": 2.117, "bond_order": 0.47, "charge": -0.96, "hydrogen_bonds_accepted": 1}]}], "barrier": {"at_25_C_kJ_per_mol": {"ωB97M-V": 44.0, "PBE0-D3(BJ)": 38.7, "r²SCAN-D4": 40.0, "LC-ωPBE-D3(BJ)": 41.9, "ωB97M-V in C-PCM": 51.1}, "range_over_the_methods_kJ_per_mol": 12.4, "that_range_as_percent_of_ωB97M-V's_barrier": 28, "by_ωB97M-V_it_runs": "from intermediate 2 to saddle 3", "its_parts_by_ωB97M-V_kJ_per_mol": {"energy_in_a_vacuum": 24.0, "the_continuum": 15.9, "zero_point_energy": 1.3, "thermal_enthalpy": -3.3, "minus_T_times_entropy": 6.1}, "the_same_rise_by_the_structures'_B3LYP-D4_kJ_per_mol": 39.5, "the_same_rise_in_repeats_kJ_per_mol": {"ωB97M-V/def2-QZVPPD": 44.0, "ωB97M-V by Psi4": 45.3}}, "rates": [{"celsius": 25, "barrier_by_ωB97M-V_kJ_per_mol": 44.0, "log10_of_the_rate_per_second_with_1_mol_per_L_of_etchant": {"ωB97M-V": 5.1, "PBE0-D3(BJ)": 6.0, "r²SCAN-D4": 5.8, "LC-ωPBE-D3(BJ)": 5.5, "ωB97M-V in C-PCM": 3.8}}, {"celsius": 80, "barrier_by_ωB97M-V_kJ_per_mol": 45.2, "log10_of_the_rate_per_second_with_1_mol_per_L_of_etchant": {"ωB97M-V": 6.2, "PBE0-D3(BJ)": 7.2, "r²SCAN-D4": 6.8, "LC-ωPBE-D3(BJ)": 6.5, "ωB97M-V in C-PCM": 5.1}}], "net_reaction": {"about": "That bond's reaction with the neutral reagent, between separate molecules in the continuum with no explicit water, each at 1 mol/L but for water, which is pure. The form of [OH][Ga]([OH])(<-[OH2])[O][In]([OH])([OH])<-[OH2] that is used has OH(Ga) and OH(Ga)(In) in place of the named form's O(Ga)(In) and OH₂(Ga), since none was found that is clearly lower by ωB97M-V. Against eight measured equilibria, ωB97M-V's net reactions are 28 kJ/mol (109%) too favourable for the four in which HF replaces a borate's OH, and 6 (47%) off on average for the rest. Against the NBS tables (Wagman et al., J. Phys. Chem. Ref. Data 11, Suppl. 2, 1982), ωB97M-V in SMD hydrates a lone HF 14 kJ/mol (43%) too weakly, and a water 4 kJ/mol (16%) too strongly, which by itself makes the side with HF too high.", "smiles": "F + [OH][Ga]([OH])(<-[OH2])[O][In]([OH])([OH])<-[OH2] >> [OH][Ga]([OH])([OH])<-[OH2] + [OH][In]([OH])(<-[OH2])[F]", "free_energy_at_25_C_kJ_per_mol": {"ωB97M-V": -8.8, "PBE0-D3(BJ)": -3.5, "r²SCAN-D4": -4.2, "LC-ωPBE-D3(BJ)": -9.8, "CCSD(T)": -8.9, "ωB97M-V in C-PCM": 1.9}, "energy_without_thermal_terms_by_ωB97M-V_kJ_per_mol": 20.1}, "other_saddles_or_held_points": {"about": "These are the structures' own B3LYP-D4 energies, with no thermal terms, above the reactants' complex. None is on the paths above.", "list": [{"between": ["the products' complex", "intermediate 1"], "is_a_saddle": true, "energy_kJ_per_mol": 22.8, "changing_bonds_ang": ["O–In 3.00"]}, {"between": ["intermediate 2", "an intermediate with the bond whole, and a new group other than water on the metal"], "is_a_saddle": true, "energy_kJ_per_mol": 30.6, "changing_bonds_ang": ["O–In 2.49", "O–H 1.18", "O–H 1.54", "O–H 1.03", "O–H 1.25"]}, {"between": ["the products' complex", "an intermediate with the bond whole, and a new group other than water on the metal"], "is_a_saddle": true, "energy_kJ_per_mol": 31.5, "changing_bonds_ang": ["O–In 3.20"]}, {"between": ["the products' complex", "an intermediate with the bond whole, and a new group other than water on the metal"], "is_a_saddle": true, "energy_kJ_per_mol": 33.5, "changing_bonds_ang": ["O–In 3.19"]}, {"between": ["intermediate 1", "an intermediate with the bond whole, and a new group other than water on the metal"], "is_a_saddle": true, "energy_kJ_per_mol": 39.9, "changing_bonds_ang": ["O–In 2.47", "O–H 1.16", "O–H 1.27"]}]}, "starts_in_the_search": 10370, "series": ["In(OH)₂(H₂O) bound to a metal through O, in which what changes is the group that leaves", "In(OH)₂(H₂O)–OGa(OH)₂(H₂O) with each etchant"], "structures_ang": {"the separate cluster": ["O -1.987 -0.583 0.917", "Ga -0.627 -1.515 0.079", "O 0.881 -1.516 1.182", "O -0.945 -3.170 -0.645", "O -0.030 -0.272 -1.271", "In 0.489 1.699 -0.593", "O 1.682 2.751 -1.837", "O -1.184 2.180 0.454", "O 1.909 0.827 0.859", "H -1.589 1.315 0.685", "H 0.701 -1.820 2.084", "H -1.794 -3.199 -1.111", "H 0.607 -0.650 -1.900", "H 1.179 3.491 -2.214", "H -2.852 -0.763 0.518", "H 1.988 1.332 1.686", "H 1.570 -0.108 1.108"], "the reactants' complex": ["O -1.341 -4.410 0.127", "Ga -0.916 -2.659 0.489", "O 0.627 -2.325 1.480", "O -2.317 -1.734 1.295", "O -0.592 -1.657 -1.101", "In -0.167 0.501 -1.066", "O 1.432 -0.048 0.395", "O -1.576 1.075 -2.480", "O 0.575 2.596 -0.668", "F 2.224 2.717 -2.596", "F 1.729 2.175 1.625", "O -1.655 0.735 0.569", "O -0.617 2.028 2.663", "O 1.463 0.375 -2.629", "H -0.565 -4.914 -0.157", "H 0.485 -2.411 2.434", "H 1.614 0.732 1.000", "H -3.186 -2.016 0.971", "H 1.178 -0.849 0.939", "H -1.154 1.116 -3.351", "H 1.068 2.584 0.202", "H 1.260 2.776 -1.390", "H 0.331 2.106 2.345", "H -1.995 -0.155 0.885", "H -1.288 1.198 1.377", "H -0.581 1.469 3.453", "H -0.086 -2.132 -1.779", "H 2.187 -0.206 -2.345", "H 1.863 1.332 -2.686"], "saddle 1": ["O 0.578 1.020 -2.670", "Ga 2.042 0.271 -1.796", "O 1.754 -1.565 -1.581", "O 3.617 0.778 -2.604", "O 1.864 0.860 -0.006", "In 0.017 0.474 1.188", "O -0.939 1.579 -0.558", "O 0.214 2.116 2.432", "O -2.217 0.342 1.728", "F -3.364 0.666 -0.505", "F 2.196 -0.564 2.095", "O -0.019 -0.923 3.105", "O -2.475 -1.661 -1.178", "O -0.195 -1.466 0.182", "H 0.816 1.791 -3.206", "H 1.584 -2.027 -2.415", "H -0.447 1.408 -1.414", "H 4.382 0.349 -2.191", "H -1.885 1.291 -0.688", "H 0.988 2.627 2.150", "H -2.789 0.438 0.901", "H -2.439 -0.517 2.120", "H -3.067 -2.343 -0.828", "H -0.175 -0.400 3.907", "H 0.979 -0.955 2.982", "H -2.910 -0.788 -0.955", "H 2.428 0.353 0.623", "H 0.527 -1.599 -0.511", "H -1.065 -1.555 -0.309"], "intermediate 1": ["O 0.810 -1.800 -1.569", "Ga -0.473 -0.677 -2.331", "O 0.368 0.908 -2.841", "O -1.447 -1.598 -3.592", "O -1.531 0.025 -0.926", "In -0.623 0.826 0.916", "O 0.594 -1.075 0.985", "O 0.938 1.751 -0.394", "O 0.795 1.492 2.568", "F -1.590 2.664 0.880", "F 2.631 -0.230 2.352", "O -2.004 -0.100 2.216", "O 3.438 0.980 0.218", "O -3.334 -1.561 0.434", "H 0.604 -2.737 -1.702", "H 1.134 0.758 -3.414", "H 1.457 -0.896 1.451", "H -2.128 -1.039 -3.996", "H 0.784 -1.410 0.060", "H 0.791 1.516 -1.358", "H 0.374 1.446 3.442", "H 1.575 0.842 2.592", "H 3.753 0.319 -0.417", "H -2.574 0.573 2.616", "H 1.869 1.456 -0.185", "H 3.225 0.469 1.050", "H -2.247 -0.588 -0.634", "H -2.933 -1.037 1.192", "H -4.259 -1.277 0.386"], "saddle 2": ["O -1.940 -0.233 -2.593", "Ga -1.588 -1.048 -0.966", "O 1.184 -2.825 0.951", "O -2.511 -0.124 0.376", "O 0.213 -0.700 -0.467", "In 0.891 1.034 0.629", "O -1.091 2.171 0.079", "O 1.550 2.502 1.928", "O 3.120 0.207 0.412", "F 1.666 -0.673 2.290", "F 1.475 1.929 -1.212", "O -0.682 0.434 2.264", "O -0.729 2.224 -2.648", "O -1.898 -2.862 -1.061", "H -1.710 -0.805 -3.341", "H 2.021 -3.207 0.646", "H -1.822 1.515 0.199", "H -3.466 -0.280 0.393", "H -1.083 2.352 -0.894", "H 2.324 2.934 1.538", "H 3.224 -0.389 -0.348", "H 2.959 -0.375 1.193", "H 0.178 2.079 -2.285", "H -0.153 -0.308 2.619", "H -1.453 0.054 1.769", "H -1.131 1.321 -2.707", "H 0.600 -1.524 -0.075", "H -1.591 -3.314 -0.261", "H 1.441 -2.088 1.573"], "intermediate 2": ["O -2.219 2.714 -1.279", "Ga -1.703 0.996 -0.878", "O -2.916 -0.037 0.109", "O -1.090 0.119 -2.405", "O -0.247 0.855 0.303", "In 0.703 -1.056 0.855", "O -1.340 -2.070 0.665", "O 0.743 -1.511 -1.371", "O 2.622 -0.136 0.757", "F 0.202 -0.661 2.860", "F 1.420 -2.962 1.273", "O -2.356 0.282 2.882", "O 3.315 -0.676 -1.752", "O 2.042 2.384 0.167", "H 1.632 -1.229 -1.706", "H 0.065 -0.944 -1.847", "H -2.057 -1.393 0.463", "H -1.801 -0.252 -2.949", "H -1.598 -2.488 1.501", "H -3.786 -0.151 -0.302", "H 3.196 -0.398 1.492", "H 2.405 1.484 0.411", "H 3.414 0.167 -2.220", "H -2.621 0.216 1.941", "H -2.617 3.150 -0.510", "H 3.196 -0.430 -0.789", "H 0.463 1.526 0.167", "H -1.430 -0.050 2.895", "H 2.361 2.551 -0.732"], "saddle 3": ["O -1.709 -1.314 0.431", "Ga -0.457 -1.600 -0.949", "O 1.202 -1.923 -0.143", "O -0.927 -3.028 -2.021", "O -0.236 0.034 -1.813", "In 0.576 1.872 0.843", "O 2.919 -0.346 -1.659", "O 2.378 1.851 -0.174", "O 1.155 -0.071 1.734", "F -0.136 3.535 -0.235", "F 0.660 2.807 2.665", "O -1.531 1.250 0.868", "O -0.874 -1.311 2.998", "O -1.926 2.139 -1.698", "H -2.602 -1.616 0.208", "H 1.311 -2.826 0.190", "H 2.428 -1.033 -1.158", "H -1.770 -2.871 -2.472", "H 2.755 0.478 -1.128", "H 2.419 2.631 -0.747", "H 0.453 -0.454 2.328", "H 1.280 -0.783 1.034", "H -1.256 -1.467 2.096", "H -1.643 0.249 0.758", "H -1.926 1.618 0.036", "H -0.600 -2.183 3.318", "H 0.688 0.152 -2.086", "H -1.312 1.372 -1.851", "H -1.322 2.842 -1.373"], "the products' complex": ["O -0.454 -0.146 -1.803", "Ga 0.160 -1.924 -1.798", "O -1.215 -2.965 -1.092", "O 0.587 -2.536 -3.491", "O 1.574 -1.958 -0.572", "In 0.152 1.224 1.675", "O 0.930 4.000 -0.674", "O -1.665 0.498 0.489", "O 0.699 -0.959 1.693", "F 1.970 1.628 2.608", "F -0.897 0.852 3.438", "O 1.214 1.319 -0.335", "O -1.775 -2.090 1.346", "O -0.476 3.228 1.406", "H -0.807 0.139 -2.659", "H -1.015 -3.912 -1.146", "H 0.395 3.848 0.168", "H 1.342 -2.056 -3.861", "H -1.917 -0.382 0.862", "H -1.342 0.281 -0.432", "H -0.142 -1.470 1.763", "H 1.106 -1.291 0.829", "H -2.397 -2.650 1.833", "H 1.223 2.273 -0.608", "H 0.664 0.834 -1.011", "H -1.622 -2.521 0.454", "H 2.355 -1.495 -0.912", "H -0.354 3.721 2.230", "H 1.707 4.510 -0.400"]}, "run_times": ["search by a learned potential (OrbMol-v2) plus a model of solvation (29 atoms): 715 s on 32 vCPUs (AMD EPYC).", "convergence of saddles, with the descents to their ends, by B3LYP-D4 in C-PCM water, in PySCF, 9 runs (29 atoms): 705 to 1,294 s each on 16 vCPUs (AMD EPYC, Intel Xeon).", "relaxation of the lowest candidates by B3LYP-D4 in C-PCM water, in PySCF, 5 runs (29 atoms): 287 to 655 s each on 16 vCPUs (AMD EPYC).", "search by a learned potential (OrbMol-v2) plus a model of solvation, 7 runs (12 to 29 atoms): 79 to 2,338 s each on 16 vCPUs (AMD EPYC).", "vibrations by B3LYP-D4 in C-PCM water, in PySCF, 8 runs (29 atoms): 740 to 1,140 s each on 32 vCPUs (AMD EPYC, Intel Xeon).", "def2-TZVPD single points in PySCF, in four functionals in SMD water, and in ωB97M-V also in C-PCM and a vacuum, 14 runs (29 atoms): 786 to 1,168 s each on 8 vCPUs (AMD EPYC, Intel Xeon).", "relaxation of the lowest candidates by B3LYP-D4 in C-PCM water, in PySCF, 6 runs (17 atoms): 57 to 318 s each on 8 vCPUs (AMD EPYC, Intel Xeon).", "vibrations by B3LYP-D4 in C-PCM water, in PySCF, 3 runs (17 atoms): 321 to 349 s each on 16 vCPUs (AMD EPYC, Intel Xeon).", "def2-TZVPD single points in PySCF, in four functionals in SMD water, and in ωB97M-V also in C-PCM and a vacuum, 8 runs (2 to 17 atoms): 11 to 508 s each on 4 vCPUs (AMD EPYC, Intel Xeon).", "relaxation of the lowest candidates by B3LYP-D4 in C-PCM water, in PySCF, 8 runs (2 to 12 atoms): 12 to 134 s each on 4 vCPUs (AMD EPYC, Intel Xeon).", "vibrations by B3LYP-D4 in C-PCM water, in PySCF, 6 runs (2 to 12 atoms): 7 to 189 s each on 4 vCPUs (AMD EPYC, Intel Xeon).", "search by a learned potential (OrbMol-v2) plus a model of solvation, 3 runs (2 to 10 atoms): 11 to 220 s each on 4 vCPUs (AMD EPYC).", "ωB97M-V/def2-QZVPPD single point in SMD water, in PySCF, 7 runs (29 atoms): 234 to 396 s each on 32 vCPUs (AMD EPYC, Intel Xeon).", "ωB97M-V/def2-QZVPPD single point in SMD water, in PySCF (17 atoms): 263 s on 8 vCPUs (Intel Xeon).", "ωB97M-V/def2-QZVPPD single point in SMD water, in PySCF (12 atoms): 67 s on 4 vCPUs (AMD EPYC)."]}